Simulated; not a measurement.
{"formula": "MoO2Cl2·H2O", "space_group": "Pmn2_1", "property": "band gap under pressure", "method": {"name": "r²SCAN+rVV10, from cells of slightly less and more volume with the shape and atoms relaxed, at 0 K", "program": "dft", "known_error": "In our tests of r²SCAN on nine mostly stiff crystals without moments, the gap's dE/d ln V was on average 1.0 eV from the measured one and its dE/dP 7 meV per GPa, though a soft crystal's error per GPa can be many times that."}, "notes": ["Its molecules, chains or layers are only weakly bound to one another, so the modulus, and any slope per GPa, is rough.", "The remaining notes are on the crystal's structure and ground state.", "The gap in r²SCAN+rVV10 is typically 20 to 30% too narrow, by our tests."], "values": {"gap_slope_with_pressure_meV_per_GPa": -59.6, "gap_slope_with_log_volume_eV": 1.34, "least_direct_gap_slope_with_log_volume_eV": 1.49, "hydrostatic_bulk_modulus_GPa": 22.6}, "structure": {"cell": {"a": 9.088, "b": 3.864, "c": 6.831}, "sites": [["Mo", "2a", 0, 0.1929, 0], ["O", "2a", 0, 0.2403, 0.2435], ["O", "2a", 0, 0.2476, 0.6676], ["O", "2a", 0, 0.7458, 0.9695], ["H", "4b", 0.0858, 0.3271, 0.5963], ["Cl", "4b", 0.2504, 0.2696, 0.9376]], "relaxed_in": "r²SCAN+rVV10", "starting_structure": "a calculated one from the Materials Project"}, "ground_state": {"method": "r²SCAN+rVV10", "program": "dft", "energy_above_hull_meV_per_atom": 0, "band_gap_eV": 2.64, "magnetic_order": "none"}, "notes_on_the_results": {"notes": ["With 2% less and more volume (steps of 0.02 in ln V), and the shape and atoms relaxed, the pressure changes by +0.49 and −0.41 GPa, which is a bulk modulus of 22.6 GPa. Each 1% of volume changes a by 0.51%, b by 0.09% and c by 0.40%.", "The r²SCAN+rVV10 gap changes by −27 meV when squeezed and by +27 meV when stretched, so dE/d ln V is 1.34 eV and dE/dP is −59.6 meV per GPa.", "The least direct gap changes by −28 meV when squeezed and by +31 meV when stretched, so its dE/d ln V is 1.49 eV and its dE/dP is −66.0 meV per GPa."]}, "run_times": {"this_property": ["r²SCAN+rVV10 relaxation in a fixed cell, 8 runs (16 atoms, 168 k-points): from 11 s (1 step) to 27 s (7 steps) on 16 vCPUs (AMD EPYC), summing to 2.4 min.", "r²SCAN+rVV10 single point with band energies, 3 runs (16 atoms, 40 k-points): from 7 s to 9 s (both of those: bands at 54 k-points) on 16 vCPUs (AMD EPYC), summing to 24 s.", "Together these used 45 vCPU-minutes."]}}